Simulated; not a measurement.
{"formula": "Ca3Au4In4", "space_group": "Immm", "property": "Bader charges", "method": {"name": "r²SCAN, with Bader's analysis of the density", "program": "our DFT code", "known_error": "In our tests on over 100 crystals, our DFT code's and VASP's mean charges of an element differed by 0.01 e in the median, and by about 0.3 e at most, in perchlorates, where our DFT code's match a calculation with all the electrons."}, "notes": ["Sites are numbered by element in the order of the structure's list, and are given only where an element's atoms differ by 0.05 e or more.", "A Bader charge is not an oxidation state: in a salt it's usually smaller, and in an alloy it also counts how the atoms share the space.", "Our own script averages the atoms' charges, and gives any maximum of the density on a bond between two like atoms of a non-metal or metalloid to those atoms.", "Electrons between the atoms, as in an electride, count as an atom's unless the density has a maximum there.", "The values leave out spin–orbit coupling."], "values": {"mean_charges_e": {"Ca": 1.44, "Au": -1.32, "In": 0.24}, "charges_of_unlike_sites_e": {"Ca1": 1.48, "Ca2": 1.42}, "mean_basin_volumes_Å3": {"Ca": 14.9, "Au": 31.3, "In": 23.1}}, "structure": {"cell": {"a": 4.4, "b": 7.824, "c": 15.221}, "sites": [["Ca", "2a", 0, 0, 0], ["Ca", "4j", 0.5, 0, 0.3794], ["Au", "4h", 0, 0.1864, 0.5], ["Au", "4i", 0, 0, 0.2211], ["In", "8l", 0, 0.301, 0.3291]], "relaxed_in": "r²SCAN", "starting_structure": "a calculated one from the Alexandria database"}, "ground_state": {"method": "r²SCAN", "program": "our DFT code", "energy_above_hull_meV_per_atom": 14, "magnetic_order": "none"}, "run_times": {"this_property": ["Our DFT code, r²SCAN single point with Bader charges (11 atoms, 384 k-points): 16 s on 16 vCPUs (AMD EPYC)."]}}